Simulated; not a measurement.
{"material": "amorphous Sb₁₉As₁₅Se₆₆", "nominal_atomic_percent": {"As": 15.0, "Sb": 19.0, "Se": 66.0}, "how_its_cells_were_made": "A learned potential (a NEP) cooled 6 melts of about 100 atoms (starting temperature 1200 K) at 0.7 K/ps, under 0.3 GPa, and another, PET-MAD, annealed them. VASP, in r²SCAN+rVV10 without spin, then relaxed each glass's atoms and volume at 0 K. The melts were cooled under a load, which was chosen to bring six trial glasses near their measured densities. So fast a quench leaves more disorder than a real glass has, and the composition may really crystallise or unmix.", "cell": "Number 5 of 6. One cell's values scatter about the glass's.", "atoms_in_the_cell": {"As": 15, "Sb": 19, "Se": 66}, "structure": {"method": "A learned potential's quench, last relaxed in r²SCAN+rVV10 by our DFT code.", "cubic_cell_side_angstrom": 14.351, "positions_angstrom": {"As": [[5.96, 10.68, 12.59], [0.55, 3.25, 6.27], [2.67, 11.87, 3.56], [9.03, 7.39, 11.41], [7.15, 0.95, 10.12], [11.24, 2.89, 6.54], [9.49, 4.49, 2.58], [10.36, 0.01, 11.09], [5.41, 1.22, 5.3], [11.08, 12.49, 1.51], [13.3, 2.62, 10.94], [5.39, 7.12, 13.57], [3.97, 0.55, 8.43], [5.39, 2.47, 13.21], [0.14, 8.58, 11.62]], "Sb": [[9.9, 3.9, 10.57], [0.31, 13.92, 0.82], [9.17, 10.01, 7.51], [0.75, 9.24, 5.67], [5.63, 8.51, 9.92], [2.32, 2.23, 11.78], [7.99, 7.93, 3.38], [6.3, 5.64, 6.53], [5.23, 11.25, 5.92], [11.6, 7.15, 0.64], [13.0, 11.82, 12.3], [11.01, 13.54, 7.64], [7.16, 1.37, 1.95], [9.34, 13.25, 4.78], [2.51, 12.0, 10.59], [3.44, 4.64, 1.03], [2.28, 1.96, 3.32], [13.12, 1.02, 3.91], [12.18, 7.83, 8.8]], "Se": [[3.55, 4.2, 3.61], [4.78, 10.66, 3.42], [1.36, 5.76, 9.77], [6.15, 8.13, 7.33], [8.57, 10.71, 5.09], [9.68, 6.88, 9.12], [14.01, 3.59, 4.09], [0.63, 9.1, 9.24], [11.15, 2.14, 12.23], [4.29, 2.95, 8.58], [7.15, 12.6, 13.43], [13.23, 1.69, 7.16], [5.96, 6.5, 4.14], [3.42, 13.46, 13.88], [3.34, 6.41, 8.72], [6.54, 13.58, 6.08], [7.41, 10.22, 10.69], [0.86, 10.27, 3.3], [0.1, 14.3, 12.65], [7.3, 2.39, 4.32], [0.41, 11.4, 9.14], [10.73, 1.88, 4.37], [0.17, 3.39, 13.1], [5.97, 3.96, 0.66], [7.65, 2.32, 12.05], [12.38, 13.9, 9.88], [3.01, 1.38, 0.17], [4.96, 0.15, 10.67], [2.73, 12.05, 5.97], [3.95, 8.21, 11.93], [9.8, 5.44, 12.63], [1.32, 3.4, 9.49], [5.35, 12.75, 0.64], [11.77, 4.94, 1.94], [0.41, 5.82, 12.94], [13.01, 6.24, 6.8], [8.27, 13.28, 2.46], [3.8, 7.21, 1.09], [11.77, 9.96, 7.35], [13.46, 7.39, 4.8], [3.04, 8.06, 5.23], [12.4, 4.57, 9.94], [14.3, 6.77, 0.66], [2.85, 6.06, 6.41], [3.96, 10.49, 8.98], [9.27, 2.65, 1.04], [10.43, 12.65, 12.7], [2.03, 1.38, 5.84], [8.51, 6.38, 1.34], [13.26, 11.56, 0.65], [10.0, 10.3, 1.33], [8.83, 5.2, 6.19], [8.96, 12.41, 8.65], [1.32, 10.39, 12.62], [12.7, 1.17, 1.35], [6.59, 2.51, 8.29], [11.42, 8.9, 2.63], [9.78, 1.49, 7.89], [11.77, 12.44, 3.83], [6.92, 6.34, 10.89], [12.21, 9.21, 11.9], [4.08, 4.16, 12.08], [1.77, 0.16, 9.2], [4.38, 0.32, 3.33], [9.67, 7.18, 5.25], [6.74, 9.06, 14.2]]}}, "density": {"method": "The volume that VASP's r²SCAN+rVV10 gave after the learned potential's quench.", "known_error": "It was about 4% under the measured density in 32 chalcogenide glasses and films.", "g_per_cm3": 4.86}, "thermal_conductivity": {"method": "Calculated by the harmonic theory of Allen and Feldman, in r²SCAN+rVV10 without spin, by our plane-wave PAW DFT code. That relaxed the cell's atoms again at its volume, to 0.003 eV/Å, and found its force constants by perturbation theory, at 300 eV and Γ. They were interpolated to 4×4×4 wavevectors. The long-ranged forces of the Born charges are left out in this cell, where the filled and empty levels at that k-point, which may be a defect's, lie within 0.5 eV, and the levels there are smeared by 0.05 eV. A mode's diffusivity sums its couplings to the others by the heat flux, and we gave that sum's delta function a Gaussian's standard deviation of 0.35 meV, which is four spacings of the lower half of the modes. The modes have Bose–Einstein statistics, and the structure is frozen at every temperature. Anharmonicity, the long free paths of sound waves, any electrons' heat and a film's interfaces are left out.", "known_error": "It usually reads low, and it failed its check on changes. For about 35 chalcogenide glasses and films at room temperature, it gave a median of about 0.75 of the measured value, and 0.6 to 1.15 for eight in ten. Most bulk selenides read about 0.7, as did Ge₂Sb₂Te₅, the best-measured film, while one laboratory's films and two Te-rich glasses mostly read high. It followed the changes among bulk Ge–Ga–Se glasses, but among like tellurides it did worse than assuming none. Other temperatures are unchecked, and many such glasses soften or crystallise below 600 K.", "at_300_k_w_per_m_k": 0.154, "along_x_y_and_z_at_300_k_w_per_m_k": [0.166, 0.156, 0.14], "by_temperature_w_per_m_k": {"100 K": 0.142, "150 K": 0.149, "200 K": 0.152, "250 K": 0.153, "300 K": 0.154, "400 K": 0.155, "500 K": 0.155, "600 K": 0.155}}, "run_times": ["r²SCAN+rVV10 relaxation, perturbation theory and Allen–Feldman sums in our DFT code (100 atoms): 1,009 s on 16 vCPUs (AMD EPYC)."]}